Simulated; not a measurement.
{"formula": "AgMg2AlS4", "space_group": "I-42m", "property": "band gap under pressure", "method": {"name": "r²SCAN, from cells of slightly less and more volume with the shape and atoms relaxed, at 0 K", "program": "dft", "known_error": "In our tests of r²SCAN on nine mostly stiff crystals without moments, the gap's dE/d ln V was on average 1.0 eV from the measured one and its dE/dP 7 meV per GPa, though a soft crystal's error per GPa can be many times that."}, "notes": ["The remaining notes are on the crystal's structure and ground state.", "r²SCAN puts Cu's and Ag's filled d levels too high, so such a compound's gap is typically 0.6 to 1.1 eV too narrow, and can close."], "values": {"gap_slope_with_pressure_meV_per_GPa": 64.3, "gap_slope_with_log_volume_eV": -4.12, "least_direct_gap_slope_with_log_volume_eV": -4.06, "hydrostatic_bulk_modulus_GPa": 64.1}, "structure": {"cell": {"a": 5.718, "c": 10.75}, "sites": [["Ag", "2a", 0, 0, 0], ["Mg", "4d", 0, 0.5, 0.25], ["Al", "2b", 0, 0, 0.5], ["S", "8i", 0.2265, 0.2265, 0.3772]], "relaxed_in": "r²SCAN", "starting_structure": "a calculated one, made by putting other elements into a structure from the Materials Project or the Crystallography Open Database and relaxing it with the learned potential PET-OMat"}, "ground_state": {"method": "r²SCAN", "program": "dft", "energy_above_hull_meV_per_atom": 8, "band_gap_eV": 2.95, "magnetic_order": "none"}, "notes_on_the_results": {"notes": ["With 2% less and more volume (steps of 0.02 in ln V), and the shape and atoms relaxed, the pressure changes by +1.34 and −1.23 GPa, which is a bulk modulus of 64.1 GPa. Each 1% of volume changes a by 0.30% and c by 0.40%.", "The r²SCAN gap changes by +83 meV when squeezed and by −82 meV when stretched, so dE/d ln V is −4.12 eV and dE/dP is 64.3 meV per GPa.", "The least direct gap changes by +82 meV when squeezed and by −80 meV when stretched, so its dE/d ln V is −4.06 eV and its dE/dP is 63.3 meV per GPa."]}, "run_times": {"this_property": ["r²SCAN relaxation in a fixed cell, 7 runs (8 atoms, 245 k-points): from 8 s to 21 s (both of those: 1 step) on 4 vCPUs, summing to 94 s.", "r²SCAN single point with band energies, 3 runs (8 atoms, 75 k-points, bands at 39 k-points): 5 to 12 s each on 4 vCPUs (AMD EPYC), summing to 22 s.", "Together these used 7.7 vCPU-minutes."]}}